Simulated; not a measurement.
{"material": "amorphous Zr₆₈La₃₂ oxynitride with 29% N", "family": "amorphous high-κ oxides", "design": {"base": "Zr", "second": "La", "second_percent": 32, "third": null, "third_percent": 0, "fourth": null, "fourth_percent": 0, "nitrogen": 29}, "nominal_atomic_percent": {"La": 12.27, "N": 17.88, "O": 43.77, "Zr": 26.08}, "method": "One cell of this glass, which learned potentials quenched from the melt and DFT then relaxed. One cell's values scatter about the glass's. Springs kept the hot anions from pairing. So fast a quench leaves more disorder than a real glass has, and the composition may really crystallise or unmix. VASP then calculated the cells in r²SCAN+rVV10 at one k-point, without spin. A cell counts as relaxed if no force is over 0.15 eV/Å. A learned potential proposes how the ions follow a strain or a field, and directions in which it slides are pinned. That can leave one cell's modulus a fifth too high. The moduli are Voigt's averages, an upper bound. Neighbours are counted within 1.32 times the cation's usual distance to its three nearest anions, and their means are over the cations. The mean bond length averages each kind of bond's median. The formation energy is from the elements' crystals and molecules, whose runs had their own cutoff and k-meshes, with no correction. The electrons' responses are plain r²SCAN's. The spectrum is of independent electrons on a finer mesh, with the empty bands raised by HSE06's shift. Tauc's line is fitted where α is 30,000 to 200,000 per cm, and no gap is given where it ends well below the cells' lowest transitions. The index is at 633 nm, from ε∞ in a finite field, with that spectrum's dispersion.", "check_against_measurements": {"summary": "Against measurements on dense films and bulk glasses of oxides and oxynitrides, this method's mean error, and its root-mean-square error in a change, were: density 1% low and 5% (45 cases); Young's modulus 18% low and 21% (29 cases); index 1% high and 3% (34 cases); dielectric constant κ 3% low and 37% (76 cases); Tauc gap 13% low and 23% (31 cases, and 1 with no value). Over amorphous materials of all sorts, they were 1% high and 2% for 50 bond lengths, and 1% high and 13% for 53 coordination numbers. No formation energy or thermal conductivity was compared.", "properties": {"density": {"bar": "met", "least_change_taken_as_resolved": "12%"}, "Young's modulus": {"bar": "missed, with an error in a change of 21% (23% among films), against a bar of 11% and 64% for predicting no change", "least_change_taken_as_resolved": "26%"}, "refractive index": {"bar": "missed, with an error in a change of 4.1% among films, against a bar of 3.5% and 19% for predicting no change", "least_change_taken_as_resolved": "7%"}, "dielectric constant κ": {"bar": "missed, with an error in a change of 37% (45% among films), against a bar of 15% and 90% for predicting no change", "least_change_taken_as_resolved": "57%"}, "Tauc gap": {"bar": "missed, with an error in a change of 23%, against a bar of 9% and 39% for predicting no change", "least_change_taken_as_resolved": "26%"}, "mean bond length": {"bar": "missed, with an error in a change of 2.7% among films, against a bar of 2% and 22% for predicting no change", "least_change_taken_as_resolved": "4%"}, "mean coordination number": {"bar": "missed, with an error in a change of 13% (15% among films), against a bar of 10% and 69% for predicting no change", "least_change_taken_as_resolved": "17%"}}}, "known_limit": "In the comparison with measurements, five of nine films with much La or Zr had a calculated κ of 1.6 to 1.8 times the measured one, though two of LaLuO₃ had a third too little. So a rise in κ that comes from adding either may not be real.", "atoms_in_the_cell": {"La": 13, "N": 17, "O": 44, "Zr": 25}, "density_g_per_cm3": 5.595, "youngs_modulus_gpa": 97.146, "mean_coordination": 5.868, "mean_bond_length_angstrom": 2.253, "formation_energy_ev_per_atom": -3.082, "static_dielectric_constant": 26.4, "refractive_index": 2.3, "tauc_gap_ev": 3.576, "bulk_modulus_gpa": 98.439, "shear_modulus_gpa": 36.37, "electronic_dielectric_constant": 5.009, "hse06_gap_between_levels_at_gamma_ev": 3.887, "failures": [], "structure_from_the_learned_potential": {"cubic_cell_side_angstrom": 11.451, "positions_angstrom": {"La": [[0.824, 10.258, 0.417], [0.571, 6.877, 1.674], [7.058, 10.911, 0.918], [8.861, 8.08, 11.006], [8.881, 1.952, 5.915], [7.013, 11.127, 8.535], [0.951, 2.706, 0.326], [0.779, 2.998, 7.546], [9.601, 9.914, 3.663], [5.095, 2.995, 8.027], [3.626, 0.43, 10.384], [3.857, 6.424, 2.886], [5.02, 8.852, 5.742]], "N": [[4.571, 1.724, 6.011], [4.132, 7.326, 7.784], [2.222, 2.113, 4.561], [6.339, 3.62, 0.764], [8.22, 6.393, 4.404], [1.862, 6.7, 9.989], [8.863, 3.729, 2.92], [7.351, 6.156, 7.263], [10.994, 5.109, 0.343], [7.578, 2.825, 8.504], [8.129, 4.846, 10.446], [1.787, 10.939, 2.637], [4.403, 10.811, 4.428], [7.584, 1.07, 2.912], [4.837, 4.683, 6.166], [9.954, 9.322, 6.532], [1.195, 10.751, 5.395]], "O": [[2.796, 4.491, 7.843], [5.318, 5.29, 9.499], [11.387, 5.488, 3.438], [4.106, 5.382, 0.375], [10.964, 8.389, 0.398], [10.167, 7.093, 9.122], [1.321, 3.988, 9.865], [0.671, 9.42, 8.342], [5.678, 6.885, 4.426], [3.118, 1.673, 1.128], [1.442, 7.037, 7.185], [2.77, 9.676, 10.262], [10.537, 4.393, 8.447], [3.423, 9.902, 7.229], [6.589, 3.067, 4.838], [9.197, 2.465, 0.38], [7.496, 8.96, 4.604], [1.203, 0.738, 10.757], [10.168, 11.271, 1.662], [10.083, 6.559, 6.207], [4.912, 1.852, 3.104], [8.129, 9.02, 1.958], [8.022, 10.093, 10.388], [6.825, 8.781, 7.476], [2.635, 4.914, 4.686], [5.709, 7.056, 1.665], [4.732, 10.835, 1.028], [3.044, 7.739, 4.91], [7.255, 0.272, 6.174], [5.018, 4.332, 3.031], [0.128, 2.355, 2.583], [1.743, 0.859, 7.657], [0.023, 8.536, 3.518], [2.295, 4.199, 1.984], [10.193, 0.739, 4.269], [6.521, 0.971, 10.654], [2.416, 8.177, 2.208], [3.801, 3.088, 10.478], [8.596, 4.204, 6.111], [10.493, 1.153, 7.344], [8.106, 6.331, 1.325], [6.583, 7.491, 10.399], [11.203, 3.581, 5.351], [4.888, 0.625, 8.478]], "Zr": [[3.751, 0.206, 2.506], [1.153, 3.841, 3.746], [7.213, 7.472, 2.978], [3.104, 0.221, 6.319], [4.18, 3.428, 1.108], [6.211, 5.765, 0.051], [11.066, 7.787, 7.467], [2.539, 8.477, 8.713], [9.553, 1.614, 2.363], [9.142, 4.62, 0.925], [0.061, 5.629, 9.905], [1.84, 9.173, 3.927], [3.175, 5.117, 9.85], [3.145, 6.009, 6.469], [6.711, 5.174, 5.48], [9.827, 5.141, 4.691], [6.007, 7.053, 8.528], [6.868, 3.054, 2.785], [7.519, 2.718, 10.632], [4.132, 3.304, 4.706], [5.918, 0.777, 4.77], [8.314, 7.881, 6.143], [8.532, 4.655, 8.349], [0.008, 10.873, 7.067], [0.839, 0.775, 3.915]]}}, "structure_relaxed_by_dft": {"cubic_cell_side_angstrom": 11.428, "positions_angstrom": {"La": [[0.846, 10.219, 0.438], [0.534, 6.866, 1.683], [7.041, 10.915, 0.889], [8.832, 8.09, 10.966], [8.883, 1.966, 5.942], [6.975, 11.119, 8.485], [0.957, 2.678, 0.312], [0.785, 2.99, 7.541], [9.57, 9.917, 3.631], [5.062, 3.002, 8.014], [3.637, 0.431, 10.364], [3.847, 6.411, 2.852], [5.014, 8.834, 5.724]], "N": [[4.621, 1.741, 5.991], [4.112, 7.291, 7.788], [2.25, 2.104, 4.566], [6.338, 3.605, 0.748], [8.234, 6.38, 4.352], [1.82, 6.698, 9.967], [8.856, 3.685, 2.885], [7.347, 6.172, 7.227], [10.968, 5.081, 0.354], [7.561, 2.808, 8.449], [8.103, 4.823, 10.409], [1.785, 10.898, 2.679], [4.427, 10.805, 4.453], [7.565, 1.042, 2.919], [4.844, 4.678, 6.155], [9.924, 9.325, 6.556], [1.201, 10.705, 5.427]], "O": [[2.812, 4.471, 7.829], [5.31, 5.265, 9.476], [11.371, 5.456, 3.432], [4.102, 5.368, 0.371], [10.919, 8.382, 0.397], [10.092, 7.056, 9.104], [1.307, 3.988, 9.849], [0.652, 9.403, 8.394], [5.67, 6.874, 4.409], [3.11, 1.652, 1.132], [1.442, 7.045, 7.146], [2.815, 9.655, 10.251], [10.515, 4.383, 8.403], [3.394, 9.832, 7.207], [6.586, 3.082, 4.817], [9.174, 2.425, 0.352], [7.479, 8.952, 4.587], [1.206, 0.707, 10.734], [10.153, 11.242, 1.645], [10.068, 6.571, 6.212], [4.904, 1.855, 3.094], [8.086, 9.027, 1.913], [8.003, 10.126, 10.332], [6.797, 8.784, 7.468], [2.632, 4.905, 4.671], [5.692, 7.042, 1.655], [4.723, 10.803, 1.056], [3.055, 7.716, 4.899], [7.275, 0.246, 6.151], [5.031, 4.323, 3.015], [0.154, 2.335, 2.585], [1.755, 0.864, 7.666], [11.415, 8.498, 3.552], [2.305, 4.183, 1.981], [10.161, 0.744, 4.264], [6.394, 0.994, 10.562], [2.363, 8.159, 2.221], [3.762, 3.078, 10.453], [8.574, 4.216, 6.087], [10.486, 1.172, 7.369], [8.091, 6.325, 1.289], [6.553, 7.48, 10.376], [11.194, 3.554, 5.356], [4.744, 0.559, 8.328]], "Zr": [[3.738, 0.205, 2.526], [1.156, 3.82, 3.736], [7.2, 7.466, 2.957], [3.181, 0.24, 6.394], [4.173, 3.413, 1.103], [6.191, 5.761, 0.043], [11.05, 7.782, 7.487], [2.543, 8.472, 8.7], [9.551, 1.615, 2.364], [9.109, 4.598, 0.916], [0.037, 5.61, 9.893], [1.806, 9.127, 3.972], [3.155, 5.119, 9.826], [3.137, 5.995, 6.442], [6.7, 5.185, 5.446], [9.85, 5.164, 4.737], [5.988, 7.029, 8.505], [6.86, 3.045, 2.769], [7.505, 2.703, 10.574], [4.145, 3.285, 4.687], [5.964, 0.771, 4.728], [8.307, 7.922, 6.146], [8.517, 4.663, 8.318], [0.032, 10.868, 7.113], [0.853, 0.757, 3.971]]}}, "run_times": ["melt and quench on the learned potential PET-MAD-S 1.6 (with VASP's single points, to correct its pressure), 6 runs (99 to 102 atoms): 6,234 to 9,965 s each on 4 vCPUs (AMD EPYC).", "r²SCAN+rVV10 relaxation in VASP, 6 runs (99 to 102 atoms): 505 to 1,057 s each on 16 vCPUs (AMD EPYC, Intel Xeon).", "r²SCAN response to a field in VASP, 4 runs (99 atoms): 2,167 to 4,579 s each on 16 vCPUs (AMD EPYC, Intel Xeon).", "r²SCAN+rVV10 force constants in VASP, 4 runs (99 atoms): 617 to 1,256 s each on 16 vCPUs (AMD EPYC, Intel Xeon).", "r²SCAN+rVV10 elastic constants in VASP, 6 runs (99 to 102 atoms): 1,134 to 2,799 s each on 16 vCPUs (AMD EPYC).", "HSE06 levels in VASP, 4 runs (99 atoms): 393 to 650 s each on 16 vCPUs (AMD EPYC, Intel Xeon).", "r²SCAN optical spectrum in VASP, 4 runs (99 atoms): 1,214 to 1,854 s each on 16 vCPUs (AMD EPYC, Intel Xeon)."]}